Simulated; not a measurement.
{"material": "amorphous SiO₂/largely crystalline HfO₂ with an oxide layer of 50% Ba and 50% Nd", "family": "dipole layers between amorphous silica and largely crystalline hafnia", "design": {"dopant": "Ba", "codopant": "Nd", "share": 50}, "added_cations_1e14_per_cm2": {"Ba": 3.63, "Nd": 3.63}, "method": "Learned potentials made this structure. NEP89 quenched the two films, and PET-MAD relaxed them, and then, with every mass set to 25 u, melted the middle of the stack at 5000 K, held it at 3200 K for 4.5 ps, cooled it to 1400 K in 9 ps and then to 100 K, and relaxed it. r²SCAN in our DFT code at 500 eV (PAW, Γ point, dipole correction) then relaxed it for up to 12 steps, towards 0.12 eV/Å. Atoms tagged 0 stayed where the potentials put them, and those tagged 2 moved as one body. The undoped stacks' and crystalline oxides' values were calculated beforehand in our DFT code, with the same PAW files. A threshold shift is the vacuum step of a blank, which is the same stack with a layer of HfO₂, less this stack's. The learned potential is poor for open 4f shells, so it melted La in place of Nd, and only the DFT relaxation tells the two apart. There Nd is trivalent, with its 4f electrons held in the core, so their levels are left out of the gap.", "check_against_measurements": "This method missed its check: for six elements, differences between mean shifts were 0.32 V off, where 0.25 was allowed and predicting no change gives 0.44. That supports a large change's direction, and not its size. The other quantities are unchecked. No measured shift was compared for Ba. No measured shift was compared for Nd.", "limits": "There is no silicon channel, gate metal or fixed charge, and the layer was put at the interface by hand. The potentials have no explicit long-range electrostatics. PET-MAD's energies favour large dipoles more than r²SCAN's do, so it probably exaggerates differences between layers. The slab's free faces can set its gap. The melt's height is fixed by an assumed volume for each oxide, which the added thickness mostly repeats.", "note": "This is one small glass. Its step scatters from glass to glass by 0.6 to 1.2 V, depending on the layer, so only the mean of many is a prediction. A state's shares are as our DFT code divides it among the atoms, and another division would give other shares.", "caution": "Some of these results are doubtful; see the notes after them.", "zero_of_the_shifts": "The blank only adds HfO₂ to HfO₂, which should shift nothing, yet its vacuum step lies 0.26 ± 0.05 V from that of the stack with no layer, for an unknown cause. So the zero of these shifts is unsure by about that much, and those from the blank were mostly more negative than the measured ones.", "threshold_shift_of_all_cells_V": {"mean": -1.04, "standard_error": 0.076, "cells": 128, "mean_from_the_stack_with_no_layer": -0.775}, "r2SCAN": {"vacuum_step_hafnia_less_silica_eV": -0.954, "slab_gap_eV": 3.738, "highest_filled_state_shares": {"O": 0.92, "Si": 0.01, "Hf": 0.01, "Ba": 0.02, "Nd": 0.03}, "lowest_empty_state_shares": {"O": 0.43, "Si": 0.0, "Hf": 0.54, "Ba": 0.01, "Nd": 0.01}, "threshold_shift_V": -0.706, "largest_force_left_eV_per_angstrom": 0.065, "dopants": {"Ba": {"effective_coordination_number": 5.26, "oxygen_bond_angstrom": 2.662, "share_of_its_oxygens_on_Si": 0.64, "share_of_its_oxygens_on_Hf": 0.36}, "Nd": {"effective_coordination_number": 5.73, "oxygen_bond_angstrom": 2.419, "share_of_its_oxygens_on_Si": 0.48, "share_of_its_oxygens_on_Hf": 0.52}}, "Si_O_Si_bridges": 42, "oxygens_on_one_Si": 12, "O_O_bonds": 0}, "structure_from_the_learned_potentials": {"cell_angstrom": [10.5, 10.5, 29.0], "elements": "O O O O O O Si O O O O Si O Si O O O O O O Si Si O O O Si O O Si Si O O Si O O O Si Si O O O Si O Si O Si O O O O O Si Si Si O O Si Si O Si O Si O Si O O O Si O O O Si O Hf Hf O O Hf O Hf Hf O O Hf O O Hf O O O O O Hf Hf Hf O O O O O O Hf O Hf O O O Hf O Hf O Hf Hf Hf O O Hf O O O O O O Hf O O O O O O O O Hf O O O Hf Hf O O Hf Hf O O O O O Ba O Nd Nd Nd O Ba Nd O Ba Ba O O O O", "tags": "011100101001001010101011100101000010110010110100011001110010010011011101122211221122222221111111222122221222111221111121211112221121122121222111111111111111111111", "positions_angstrom": [[5.513, 0.102, 5.356], [9.497, 0.667, 9.56], [10.379, 7.676, 11.965], [6.228, 6.864, 10.118], [1.048, 9.253, 6.12], [4.401, 6.578, 8.244], [4.316, 3.665, 9.512], [0.268, 1.223, 5.315], [5.934, 1.462, 12.718], [9.171, 1.807, 7.301], [7.974, 6.078, 5.187], [4.533, 1.965, 12.202], [6.774, 4.021, 6.165], [9.333, 6.546, 7.928], [8.743, 0.266, 11.927], [2.059, 8.61, 8.433], [0.995, 0.191, 12.805], [5.366, 3.629, 8.247], [9.49, 6.5, 9.534], [2.837, 3.448, 8.806], [5.188, 7.634, 9.181], [8.251, 4.642, 5.965], [4.046, 5.018, 10.403], [8.555, 8.732, 10.255], [3.759, 3.048, 13.138], [6.03, 10.327, 8.37], [4.247, 4.987, 6.202], [6.839, 0.162, 9.812], [10.263, 1.562, 8.454], [2.528, 8.321, 9.946], [8.074, 7.434, 7.374], [4.642, 2.486, 5.948], [9.298, 1.867, 5.681], [9.106, 3.44, 5.243], [10.153, 2.31, 12.894], [2.879, 0.58, 5.855], [8.385, 10.306, 10.377], [8.714, 4.113, 15.08], [4.71, 0.629, 7.829], [7.489, 8.835, 5.26], [1.766, 1.713, 10.677], [4.408, 0.924, 6.239], [2.155, 6.844, 10.466], [2.038, 0.397, 11.577], [7.22, 0.104, 7.316], [2.718, 5.529, 11.224], [5.75, 8.758, 8.133], [9.016, 5.047, 7.355], [2.831, 7.26, 6.299], [1.588, 4.305, 10.998], [1.909, 9.533, 10.772], [1.318, 0.357, 6.235], [1.547, 7.996, 7.026], [1.624, 3.117, 9.869], [10.003, 4.784, 14.342], [7.795, 3.0, 14.35], [7.268, 7.373, 5.94], [4.265, 6.544, 6.622], [8.121, 6.574, 11.792], [5.257, 3.793, 6.634], [1.049, 0.831, 7.772], [6.508, 6.373, 11.663], [5.643, 7.14, 5.98], [7.098, 10.354, 5.705], [4.674, 2.512, 10.604], [4.142, 8.451, 10.119], [0.276, 7.023, 7.308], [9.934, 0.72, 13.052], [2.877, 5.638, 12.819], [0.208, 2.979, 9.111], [8.124, 0.929, 5.043], [9.26, 7.386, 10.911], [3.683, 3.077, 18.775], [0.358, 2.038, 23.526], [0.359, 7.293, 23.525], [5.611, 3.192, 23.948], [9.142, 10.024, 20.297], [6.622, 6.153, 16.757], [9.112, 8.443, 23.949], [9.109, 9.878, 22.421], [0.239, 0.796, 19.765], [7.538, 4.813, 18.337], [2.103, 8.441, 23.951], [7.358, 7.295, 23.53], [7.358, 0.789, 21.94], [3.858, 0.789, 21.938], [2.109, 4.627, 22.428], [5.609, 8.442, 23.957], [9.109, 6.001, 23.898], [9.059, 2.058, 19.9], [5.757, 2.087, 20.019], [0.222, 4.994, 18.22], [2.033, 7.661, 17.5], [2.043, 3.878, 17.845], [7.39, 0.779, 19.719], [8.88, 7.315, 19.668], [7.362, 3.515, 22.133], [3.858, 6.04, 21.943], [0.362, 6.032, 21.945], [5.297, 6.996, 15.639], [0.36, 3.506, 22.136], [3.858, 7.291, 23.529], [5.606, 0.751, 23.895], [2.107, 9.876, 22.42], [7.315, 2.238, 18.055], [0.358, 8.756, 22.126], [2.111, 5.999, 23.899], [5.61, 4.632, 22.424], [10.444, 10.423, 17.994], [4.006, 1.014, 19.782], [5.453, 4.364, 16.743], [5.608, 9.88, 22.425], [9.112, 4.63, 22.427], [7.356, 6.099, 19.874], [2.026, 3.304, 15.987], [9.097, 4.803, 20.308], [5.753, 3.498, 18.529], [5.572, 10.091, 20.19], [2.106, 3.188, 23.956], [6.036, 10.218, 15.682], [3.859, 3.514, 22.139], [7.989, 7.63, 17.019], [0.738, 7.867, 19.104], [3.854, 6.176, 19.66], [5.554, 4.857, 20.222], [9.107, 0.748, 23.893], [3.859, 8.763, 22.14], [0.358, 0.782, 21.941], [9.212, 3.343, 16.457], [0.734, 2.479, 18.598], [7.357, 6.041, 21.945], [3.982, 0.452, 17.948], [9.345, 8.682, 18.148], [9.109, 3.19, 23.953], [5.607, 6.0, 23.898], [3.406, 7.956, 19.114], [7.359, 2.045, 23.522], [0.215, 6.138, 19.877], [7.358, 8.763, 22.138], [2.107, 0.746, 23.892], [3.858, 2.041, 23.524], [9.228, 3.487, 18.481], [2.124, 0.175, 20.224], [3.07, 8.838, 16.364], [6.228, 4.827, 12.045], [5.696, 7.157, 12.799], [5.833, 6.852, 18.733], [1.686, 0.519, 16.28], [7.651, 10.049, 18.124], [5.042, 5.068, 14.061], [1.411, 3.72, 13.682], [5.297, 9.124, 17.601], [2.096, 5.201, 20.255], [9.433, 7.499, 14.37], [7.713, 1.076, 15.858], [0.24, 8.075, 16.628], [4.748, 9.189, 13.874], [7.823, 2.939, 11.741], [3.529, 0.599, 12.178], [2.891, 5.792, 17.803], [9.513, 0.142, 14.49], [7.702, 5.406, 15.244]]}, "structure_after_r2SCAN": {"cell_angstrom": [10.5, 10.5, 29.0], "elements": "O O O O O O Si O O O O Si O Si O O O O O O Si Si O O O Si O O Si Si O O Si O O O Si Si O O O Si O Si O Si O O O O O Si Si Si O O Si Si O Si O Si O Si O O O Si O O O Si O Hf Hf O O Hf O Hf Hf O O Hf O O Hf O O O O O Hf Hf Hf O O O O O O Hf O Hf O O O Hf O Hf O Hf Hf Hf O O Hf O O O O O O Hf O O O O O O O O Hf O O O Hf Hf O O Hf Hf O O O O O Ba O Nd Nd Nd O Ba Nd O Ba Ba O O O O", "tags": "011100101001001010101011100101000010110010110100011001110010010011011101122211221122222221111111222122221222111221111121211112221121122121222111111111111111111111", "positions_angstrom": [[5.513, 0.102, 5.356], [9.488, 0.703, 9.561], [10.414, 7.834, 11.805], [6.31, 6.871, 9.984], [1.048, 9.253, 6.12], [4.401, 6.578, 8.244], [4.303, 3.684, 9.507], [0.268, 1.223, 5.315], [5.848, 1.556, 12.732], [9.171, 1.807, 7.301], [7.974, 6.078, 5.187], [4.449, 2.076, 12.224], [6.774, 4.021, 6.165], [9.333, 6.546, 7.928], [8.636, 0.299, 11.869], [2.059, 8.61, 8.433], [0.823, 0.276, 12.736], [5.366, 3.629, 8.247], [9.486, 6.486, 9.521], [2.837, 3.448, 8.806], [5.19, 7.636, 9.164], [8.251, 4.642, 5.965], [4.024, 5.052, 10.369], [8.549, 8.774, 10.107], [3.68, 3.224, 13.056], [6.03, 10.327, 8.37], [4.247, 4.987, 6.202], [6.805, 0.203, 9.8], [10.263, 1.562, 8.454], [2.53, 8.363, 9.944], [8.074, 7.434, 7.374], [4.642, 2.486, 5.948], [9.298, 1.867, 5.681], [9.106, 3.44, 5.243], [10.062, 2.471, 12.649], [2.879, 0.58, 5.855], [8.353, 10.328, 10.325], [8.464, 4.431, 14.666], [4.71, 0.629, 7.829], [7.489, 8.835, 5.26], [1.679, 1.73, 10.586], [4.408, 0.924, 6.239], [2.114, 6.875, 10.37], [1.939, 0.477, 11.566], [7.22, 0.104, 7.316], [2.683, 5.583, 11.135], [5.75, 8.758, 8.133], [9.016, 5.047, 7.355], [2.831, 7.26, 6.299], [1.55, 4.359, 10.915], [1.972, 9.585, 10.8], [1.318, 0.357, 6.235], [1.547, 7.996, 7.026], [1.587, 3.149, 9.815], [9.77, 5.08, 13.954], [7.544, 3.322, 13.942], [7.268, 7.373, 5.94], [4.265, 6.544, 6.622], [8.12, 6.734, 11.748], [5.257, 3.793, 6.634], [1.049, 0.831, 7.772], [6.536, 6.418, 11.544], [5.643, 7.14, 5.98], [7.098, 10.354, 5.705], [4.655, 2.535, 10.598], [4.152, 8.439, 10.125], [0.276, 7.023, 7.308], [9.792, 0.913, 12.937], [2.778, 5.756, 12.724], [0.189, 3.021, 9.029], [8.124, 0.929, 5.043], [9.264, 7.464, 10.823], [3.354, 3.511, 18.353], [0.004, 2.53, 23.038], [0.005, 7.785, 23.036], [5.257, 3.683, 23.46], [8.794, 10.48, 19.814], [6.387, 6.584, 16.331], [8.758, 8.934, 23.461], [8.756, 10.37, 21.933], [-0.099, 1.253, 19.296], [7.198, 5.202, 17.882], [1.75, 8.932, 23.463], [7.004, 7.786, 23.042], [7.004, 1.28, 21.452], [3.504, 1.28, 21.45], [1.755, 5.119, 21.94], [5.255, 8.934, 23.469], [8.755, 6.492, 23.41], [8.682, 2.5, 19.409], [5.435, 2.54, 19.553], [-0.11, 5.451, 17.737], [1.774, 8.073, 17.072], [1.713, 4.311, 17.456], [7.044, 1.207, 19.211], [8.546, 7.756, 19.141], [7.008, 4.007, 21.645], [3.505, 6.532, 21.455], [0.008, 6.523, 21.457], [4.978, 7.266, 15.262], [0.006, 3.997, 21.648], [3.504, 7.782, 23.041], [5.252, 1.242, 23.407], [1.754, 10.367, 21.931], [6.929, 2.596, 17.517], [0.005, 9.247, 21.638], [1.757, 6.49, 23.411], [5.256, 5.123, 21.936], [10.149, 10.878, 17.542], [3.659, 1.489, 19.304], [5.17, 4.707, 16.232], [5.254, 10.371, 21.937], [8.758, 5.121, 21.939], [7.04, 6.534, 19.408], [1.73, 3.649, 15.638], [8.76, 5.268, 19.83], [5.439, 3.898, 18.035], [5.231, 10.546, 19.692], [1.753, 3.679, 23.468], [5.683, 10.428, 15.294], [3.505, 4.005, 21.65], [7.761, 8.044, 16.481], [0.435, 8.319, 18.659], [3.539, 6.583, 19.213], [5.221, 5.321, 19.739], [8.754, 1.24, 23.405], [3.506, 9.254, 21.652], [0.004, 1.273, 21.453], [8.94, 3.678, 16.045], [0.407, 2.96, 18.239], [7.004, 6.533, 21.457], [3.647, 0.897, 17.488], [9.051, 9.144, 17.663], [8.755, 3.682, 23.465], [5.253, 6.492, 23.409], [3.115, 8.366, 18.67], [7.005, 2.536, 23.034], [-0.126, 6.601, 19.392], [7.004, 9.254, 21.65], [1.753, 1.238, 23.404], [3.504, 2.532, 23.036], [8.918, 3.922, 18.02], [1.784, 0.623, 19.756], [2.85, 9.192, 15.935], [6.262, 4.87, 11.845], [5.618, 7.19, 12.584], [5.564, 7.314, 18.239], [1.442, 0.865, 15.826], [7.33, 10.448, 17.635], [4.958, 5.175, 13.824], [1.19, 4.029, 13.458], [4.971, 9.548, 17.241], [1.751, 5.637, 19.766], [9.215, 7.793, 14.111], [7.26, 1.416, 15.365], [0.008, 8.538, 16.196], [4.458, 9.174, 13.592], [7.662, 2.942, 11.404], [3.381, 0.772, 12.229], [2.597, 6.2, 17.346], [9.267, 0.502, 14.391], [7.446, 5.714, 14.851]]}, "notes_on_the_results": {"known_limit": "Where our DFT code holds a lanthanide's 4f shell in the core, it uses pslibrary's PAW files with an added f projector. That projector was set by agreement with VASP, so a repeat in VASP isn't wholly independent. "}, "run_times": ["melt and quench of 2 cells with the learned potential PET-MAD, 64 runs (162 atoms): 2,136 to 4,537 s each on 4 vCPUs (AMD EPYC, Intel Xeon).", "r²SCAN relaxation in our DFT code, 128 runs (162 atoms): 134 to 1,223 s each on 16 vCPUs (AMD EPYC, Intel Xeon).", "HSE06 single point in our DFT code, 4 runs (162 atoms): 414 to 756 s each on 16 vCPUs (AMD EPYC, Intel Xeon)."]}